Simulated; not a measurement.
{"formula": "BaIr2Sn2", "space_group": "I4/mmm", "property": "band gap", "method": {"name": "HSE06, without phonons or spin–orbit coupling", "program": "dft", "known_error": "In our tests HSE06 closed several narrow gaps, of up to 0.3 eV, and an optical one of 0.75 eV. A zero can also be false where the real crystal has a lower symmetry."}, "caution": "The crystal's structure or ground state is in some doubt; see the notes after the results.", "values": {"band_gap_eV": 0.0, "band_gap_with_spin_orbit_eV": null}, "structure": {"cell": {"a": 4.614, "c": 10.944}, "sites": [["Ba", "2a", 0, 0, 0], ["Ir", "4e", 0, 0, 0.3857], ["Sn", "4d", 0, 0.5, 0.25]], "relaxed_in": "r²SCAN", "starting_structure": "a calculated one from the Open Quantum Materials Database"}, "ground_state": {"method": "r²SCAN", "program": "dft", "energy_above_hull_meV_per_atom": 75, "band_gap_eV": 0.0, "band_gap_with_spin_orbit_eV": 0.0, "magnetic_order": "none"}, "notes_on_the_results": {"notes": ["HSE06 with spin–orbit coupling wasn't run, since so plain a metal would have no gap with it either.", "The remaining notes are on the crystal's structure and ground state.", "Another structure of this formula, one from OQMD in space group P4/nmm, lies 61 meV per atom below the crystal."]}, "run_times": {"this_property": ["HSE06 single point with band energies (5 atoms, 147 k-points, bands at 7 k-points): 27 s on 16 vCPUs (Intel Xeon)."]}}